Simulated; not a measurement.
{"formula": "Ac2PuH8", "space_group": "Immm", "property": "Bader charges", "method": {"name": "r²SCAN, with Bader's analysis of the density", "program": "our DFT code", "known_error": "In our tests on over 100 crystals, our DFT code's and VASP's mean charges of an element differed by 0.01 e in the median, and by about 0.3 e at most, in perchlorates, where our DFT code's match a calculation with all the electrons."}, "notes": ["Sites are numbered by element in the order of the structure's list, and are given only where an element's atoms differ by 0.05 e or more.", "A Bader charge is not an oxidation state: in a salt it's usually smaller, and in an alloy it also counts how the atoms share the space.", "Our own script averages the atoms' charges, and gives any maximum of the density on a bond between two like atoms of a non-metal or metalloid to those atoms.", "The values leave out spin–orbit coupling.", "The remaining notes are on the crystal's structure and ground state.", "A partly filled 5f shell has several states in r²SCAN, and a calculation can end in one that is up to 0.1 eV per atom above the lowest, with another gap and another ranking of the magnetic orders.", "r²SCAN puts the filled 5f levels of plutonium too high and the empty ones too low, so the real gap may be much wider than r²SCAN's.", "With spin–orbit coupling a gap in r²SCAN is usually too narrow, so it needn't be nearer the real one than the gap without.", "r²SCAN can choose the wrong magnetic order, or give one to a crystal that really has none."], "caution": "The crystal's structure or ground state is in some doubt; see the notes after the results.", "values": {"mean_charges_e": {"Ac": 1.94, "Pu": 1.56, "H": -0.68}, "charges_of_unlike_sites_e": {"H1": -0.7, "H2": -0.62, "H3": -0.7}, "mean_basin_volumes_Å3": {"Ac": 23.3, "Pu": 22.2, "H": 8.8}}, "structure": {"cell": {"a": 4.079, "b": 5.623, "c": 12.129}, "sites": [["Ac", "4i", 0, 0, 0.3294], ["Pu", "2a", 0, 0, 0], ["H", "4h", 0, 0.2561, 0.5], ["H", "4j", 0.5, 0, 0.1733], ["H", "8l", 0, 0.2523, 0.1515]], "relaxed_in": "r²SCAN", "starting_structure": "a calculated one from the Alexandria database"}, "ground_state": {"method": "r²SCAN", "program": "our DFT code", "energy_above_hull_meV_per_atom": 37, "magnetic_order": "antiferromagnetic"}, "notes_on_the_results": {"notes": ["The remaining notes are on the crystal's structure and ground state.", "The ground state's moments on plutonium are the spins alone, without the orbital moments that spin–orbit coupling brings. The real moments on plutonium, and their order, may be quite different, or they may vanish."]}, "run_times": {"this_property": ["Our DFT code, r²SCAN single point with Bader charges (22 atoms, 144 k-points, spin-polarised): 26 s on 16 vCPUs (Intel Xeon)."]}}